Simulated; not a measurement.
{"formula": "VNi9Sb2", "space_group": "P4/mmm", "property": "magnetic moments under pressure", "method": {"name": "r²SCAN, from cells of slightly less and more volume with the shape and atoms relaxed, at 0 K", "program": "dft", "known_error": "In our tests of r²SCAN on three strongly magnetic metals, the net moment's fall with pressure was within 12% of the measured one in two of them, but three times too small in YFe₂, and in 29 crystals whose d ln m/d ln V was 1 or more, another meta-GGA found no magnetic order in half, and typically differed by a factor of two in the rest."}, "notes": ["The values leave out spin–orbit coupling."], "caution": "The crystal's structure or ground state is in some doubt; see the notes after the results.", "values": {"log_moment_slope_with_log_volume": 4.22, "hydrostatic_bulk_modulus_GPa": 196}, "structure": {"cell": {"a": 3.641, "c": 10.899}, "sites": [["V", "1a", 0, 0, 0], ["Ni", "1c", 0.5, 0.5, 0], ["Ni", "2e", 0, 0.5, 0.5], ["Ni", "2h", 0.5, 0.5, 0.3264], ["Ni", "4i", 0, 0.5, 0.1516], ["Sb", "2g", 0, 0, 0.3282]], "relaxed_in": "r²SCAN", "starting_structure": "a calculated one from the Alexandria database"}, "ground_state": {"method": "r²SCAN", "program": "dft", "energy_above_hull_meV_per_atom": 41, "magnetic_order": "antiferromagnetic", "kind_of_order_is_decided_in_this_method": false}, "notes_on_the_results": {"notes": ["With 2% less and more volume (steps of 0.02 in ln V), and the shape and atoms relaxed, in the same magnetic order, the pressure changes by +4.12 and −3.73 GPa, which is a bulk modulus of 196 GPa. Each 1% of volume changes a by 0.32% and c by 0.36%.", "The integral of the spin density's size, which is 0.12 μB per atom, changes by −8.84% when squeezed and by +8.05% when stretched, so d ln m/d ln V is 4.22.", "The remaining notes are on the crystal's structure and ground state.", "The magnetic order is undecided, since the lowest states are too close to rank with confidence. DFT often gives a metal weak moments that the real one lacks, so this one's may not be real."]}, "run_times": {"this_property": ["r²SCAN relaxation in a fixed cell, 7 runs (24 atoms, 392 k-points, spin-polarised): from 97 s (5 steps) to 4.8 min (4 steps) on 16 vCPUs, summing to 24 min."]}}